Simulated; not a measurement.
{"formula": "LaRhAs2", "space_group": "Cmcm", "property": "relaxed structure and formation energy", "method": {"name": "r²SCAN", "program": "dft", "known_error": "On compounds other than oxides and halides in our tests, it missed measured formation enthalpies by 0.06 eV per atom and volumes by 1.6% on average. Its competing phases and elements may have used any of our builds. Put on one zero, their energies agreed within 0.13 meV per atom in nine of ten, but about one magnetic run in fifty ended in another state."}, "notes": ["A learned potential took the relaxation's first steps, and DFT finished it. No distortion of lower symmetry was looked for, except any that an order of spins or orbitals brings, so the crystal may be unstable against one.", "The hull is built from a list of measured and predicted phases of these elements, in the same method. Most of those were relaxed by a learned potential and then loosely by DFT, which in a few left the potential's cell as it was.", "In our tests the cohesive energies of 22 transition metals missed by 0.4 eV per atom on average, and a compound carries its elements' errors in proportion.", "The states at the Fermi level are averaged over about 0.1 eV.", "A label such as As1 counts that element's sites, in the structure's order.", "The formation energy is relative to double hcp La, fcc Rh and black As (not its usual form).", "Our list of phases has no other structure of this formula, so none was compared."], "values": {"formation_energy_eV_per_atom": -1.132, "energy_above_hull_meV_per_atom": 67, "cohesive_energy_eV_per_atom": 4.91, "band_gap_eV": 0.0, "states_at_fermi_level_per_eV_per_atom": 0.33, "unenhanced_sommerfeld_coefficient_mJ_per_K2_per_mol_of_atoms": 0.77, "density_g_per_cm3": 7.79, "volume_Å3_per_atom": 20.86, "magnetic_order": "none", "dimensions_of_bonding": 3, "is_polar": false, "nearest_neighbours_Å": {"Rh–As": 2.44, "La–As": 3.17}, "neighbours": {"La": "10 As at 3.17 to 3.39 Å and 5 Rh (1 at 3.40 and 4 at 3.43 Å)", "Rh": "5 As (1 at 2.44, 2 at 2.47 and 2 at 2.52 Å) and 5 La (1 at 3.40 and 4 at 3.43 Å) [distorted RhAs₅ square pyramid]", "As1": "1 Rh at 2.44 Å, 2 As at 2.61 Å and 6 La (2 at 3.26 and 4 at 3.39 Å)", "As2": "4 Rh (2 at 2.47 and 2 at 2.52 Å) and 4 La (2 at 3.17 and 2 at 3.31 Å)"}, "shortest_distances_of_other_pairs_Å": {"Rh–Rh": 3.83}, "lowest_mixture_of_other_formulas": [{"formula": "LaRh2As2", "space_group": "P4/nmm", "share_of_atoms": 0.417, "formation_energy_eV_per_atom": -1.066, "structure_is_from": "the Materials Project"}, {"formula": "LaAs", "space_group": "Fm-3m", "share_of_atoms": 0.333, "formation_energy_eV_per_atom": -1.838, "structure_is_from": "the Materials Project"}, {"formula": "RhAs2", "space_group": "P2_1/c", "share_of_atoms": 0.25, "formation_energy_eV_per_atom": -0.568, "structure_is_from": "the Materials Project"}], "energy_above_that_mixture_meV_per_atom": 67}, "structure": {"cell": {"a": 4.403, "b": 16.478, "c": 4.6}, "sites": [["La", "4c", 0, 0.1085, 0.25], ["Rh", "4c", 0, 0.3147, 0.25], ["As", "4c", 0, 0.4629, 0.25], ["As", "4c", 0, 0.7473, 0.25]], "relaxed_in": "r²SCAN", "before_relaxation": {"source": "a calculated one from the Alexandria database", "space_group": "P2_1/m", "cell": {"a": 4.436, "b": 4.575, "c": 8.625, "beta": 104.79}, "sites": [["La", "2e", 0.1051, 0.25, 0.2193], ["Rh", "2e", 0.3147, 0.25, 0.6319], ["As", "2e", 0.4911, 0.25, 0.9246], ["As", "2e", 0.748, 0.25, 0.4963]]}}, "notes_on_the_results": {"notes": ["The crystal's relaxation began in space group P2_1/m with 8 atoms in the primitive cell, and ended within 0.03 Å of the higher symmetry of space group Cmcm.", "Through its 10 As, La shares faces with 6 La and 5 Rh, edges with 8 La, and corners with 4 La and 6 Rh. Through its 5 As, Rh shares faces with 5 La, edges with 4 Rh, and corners with 6 La and 4 Rh (Rh–As–Rh 127 to 132°).", "The relaxed crystal is itself among the listed phases, one from Alexandria.", "No lower state came from starting with parallel spins."]}, "run_times": {"relaxation_and_ground_state": ["The learned potential PET-MAD, first guess at the structure, which DFT may not use (8 atoms): 13 s on 4 vCPUs (AMD EPYC).", "r²SCAN single point, 4 runs (8 atoms): from 9 s (192 k-points, light settings) to 30 s (192 k-points, spin-polarised, light settings) on 4 vCPUs, summing to 66 s.", "r²SCAN relaxation, 2 runs (8 atoms): 12 s (216 k-points, 7 steps) and 22 s (528 k-points, 6 steps) on 16 vCPUs (AMD EPYC).", "r²SCAN single point with band energies (8 atoms, 270 k-points, bands at 378 k-points): 14 s on 16 vCPUs (AMD EPYC).", "Together these used 18 vCPU-minutes."]}}